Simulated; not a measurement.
{"formula": "C30H8F10N4", "space_group": "P-1", "property": "effective masses", "method": {"name": "r²SCAN+rVV10 without spin–orbit coupling or phonons, as the bare bands' conductivity masses, averaged over each edge's carriers at 300 K", "program": "The DFT code and BoltzTraP2 26.3.1"}, "notes": ["A carrier's mass is the harmonic mean over directions.", "The distance to the next band is the least at one k-point, among the states within 0.1 eV of the edge.", "Values are capped at 50 mₑ. A heavier mass is only rough, and the interpolation's noise can make it far too light.", "Coordinates of k are in the reciprocal axes of the conventional cell."], "caution": "The crystal's structure or ground state is in some doubt; see the notes after the results.", "values": {"electron_mass_mₑ": 4.3, "electron_masses_by_direction_mₑ": {"at 4° from the normal to the bc plane": 2.0, "along b": 5.1, "normal to the ab plane": "over 50"}, "electron_density_of_states_mass_mₑ": 4.7, "effective_density_of_conduction_states_at_300_K_per_cm3": 2.6e+20, "conduction_bottom_at": "near k = (0.02, 0.39, 0.41)", "distance_to_the_next_conduction_band_eV": 0.23, "hole_mass_mₑ": 3.2, "hole_masses_by_direction_mₑ": {"at 3° from a": 1.2, "at 4° from the normal to the ac plane": 7.0, "normal to the ab plane": "over 50"}, "hole_density_of_states_mass_mₑ": 5.6, "effective_density_of_valence_states_at_300_K_per_cm3": 3.3e+20, "valence_top_at": "near k = (0.02, 0.39, 0.41)", "distance_to_the_next_valence_band_eV": 0.35}, "structure": {"cell": {"a": 5.834, "b": 7.285, "c": 13.109, "alpha": 86.86, "beta": 85.4, "gamma": 73.1}, "sites": [["C", "2i", 0.006, 0.0588, 0.1442], ["C", "2i", 0.0681, 0.9845, 0.043], ["C", "2i", 0.2119, 0.9841, 0.2011], ["C", "2i", 0.2116, 0.6029, 0.6679], ["C", "2i", 0.2081, 0.8141, 0.8154], ["C", "2i", 0.2189, 0.4403, 0.0941], ["C", "2i", 0.2196, 0.7763, 0.7044], ["C", "2i", 0.225, 0.5714, 0.5639], ["C", "2i", 0.2477, 0.7151, 0.4936], ["C", "2i", 0.245, 0.9171, 0.6318], ["C", "2i", 0.2595, 0.8886, 0.5276], ["C", "2i", 0.3685, 0.4028, 0.1727], ["C", "2i", 0.3886, 0.8713, 0.1398], ["C", "2i", 0.4109, 0.7268, 0.8664], ["C", "2i", 0.4562, 0.7545, 0.9705], ["H", "2i", 0.036, 0.5319, 0.0928], ["H", "2i", 0.2277, 0.0148, 0.2792], ["H", "2i", 0.3305, 0.4592, 0.2486], ["H", "2i", 0.4304, 0.2111, 0.847], ["N", "2i", 0.3053, 0.8685, 0.0442], ["N", "2i", 0.3251, 0.3426, 0.0068], ["F", "2i", 0.1914, 0.4603, 0.7327], ["F", "2i", 0.2194, 0.403, 0.531], ["F", "2i", 0.2615, 0.686, 0.3937], ["F", "2i", 0.2587, 0.0849, 0.6625], ["F", "2i", 0.2845, 0.0262, 0.4597]], "relaxed_in": "r²SCAN+rVV10", "starting_structure": "a measured one from the Crystallography Open Database"}, "ground_state": {"method": "r²SCAN+rVV10", "program": "dft", "energy_above_hull_meV_per_atom": 362, "magnetic_order": "none"}, "notes_on_the_results": {"notes": ["Electrons, whose edge lies at a point near k = (0.02, 0.39, 0.41): 2.03 mₑ at 4° from the normal to the bc plane, 5.06 along b and 65 normal to the ab plane, with a harmonic mean of 4.26. Their density-of-states mass, with all bands and valleys, is 4.72 mₑ. At the edge's own wavevector, the next band lies 0.50 eV higher. Among the states within 0.1 eV of the edge, that vertical distance falls to about 0.23 eV.", "Holes, whose edge lies at a point near k = (0.02, 0.39, 0.41): 1.25 mₑ at 3° from a, 6.96 at 4° from the normal to the ac plane and 25000 normal to the ab plane, with a harmonic mean of 3.17. Their density-of-states mass, with all bands and valleys, is 5.58 mₑ. At the edge's own wavevector, the next band lies 0.66 eV lower. Among the states within 0.1 eV of the edge, that vertical distance falls to about 0.35 eV.", "The remaining notes are on the crystal's structure and ground state.", "In our tests on crystals of molecules, so narrow a gap in r²SCAN+rVV10 was typically 25 to 40% narrower than HSE06's, which may itself be too narrow."], "on_the_method": {"known_error": "We have no test on crystals of molecules or on bands as narrow as its electrons' and holes', whose masses depend strongly on the functional, and whose real carriers often hop as small polarons."}}, "run_times": {"this_property": ["r²SCAN+rVV10 single point with band energies, 6 runs (52 atoms, 24 k-points): from 14 s (bands at 1 k-point) to 93 s (bands at 320 k-points) on 16 vCPUs (Intel Xeon), summing to 5.5 min.", "BoltzTraP2, band interpolation and Boltzmann transport (52 atoms, 4 bands, 571 irreducible k-points): 5 s on 4 vCPUs (Intel Xeon).", "Together these used 89 vCPU-minutes."]}}